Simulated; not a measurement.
{"formula": "CaLaPtAg", "space_group": "Amm2", "property": "relaxed structure and formation energy", "method": {"name": "r²SCAN", "program": "our DFT code", "known_error": "On alloys and other crystals with few anions or none in our tests, it missed measured formation enthalpies by 0.05 eV per atom and volumes by 1.5% on average. Its competing phases and elements may have used any of our builds. Put on one zero, their energies agreed within 0.13 meV per atom in nine of ten, but about one magnetic run in fifty ended in another state."}, "notes": ["A learned potential took the relaxation's first steps, and DFT finished it. No distortion of lower symmetry was looked for, except any that an order of spins or orbitals brings, so the crystal may be unstable against one.", "The values with spin–orbit coupling rest on a further run, with no atom moved. All the others leave it out. In our tests on six compounds, our DFT code and VASP differed by 0.01 eV per atom on average in the coupling's effect on the formation energy.", "The hull is built from a list of measured and predicted phases of these elements, in the same method. Most of those were relaxed by a learned potential and then loosely by DFT, which in a few left the potential's cell as it was.", "In our tests the cohesive energies of 22 transition metals missed by 0.4 eV per atom on average, and a compound carries its elements' errors in proportion.", "The states at the Fermi level are averaged over about 0.1 eV.", "The formation energy is relative to fcc Ca, double hcp La, fcc Pt and fcc Ag.", "Our list of phases has no other structure of this formula, so none was compared."], "structure": {"cell": {"a": 4.38, "b": 4.062, "c": 11.576}, "sites": [["Ca", "2a", 0, 0, 0], ["La", "2b", 0.5, 0, 0.2774], ["Pt", "2a", 0, 0, 0.731], ["Ag", "2b", 0.5, 0, 0.5635]], "relaxed_in": "r²SCAN", "before_relaxation": {"source": "a calculated one from the Alexandria database", "space_group": "Amm2", "cell": {"a": 4.4, "b": 4.069, "c": 11.648}, "sites": [["Ca", "2a", 0, 0, 0], ["La", "2b", 0.5, 0, 0.278], ["Pt", "2a", 0, 0, 0.7338], ["Ag", "2b", 0.5, 0, 0.5637]]}}, "values": {"formation_energy_eV_per_atom": -0.749, "energy_above_hull_meV_per_atom": 40, "cohesive_energy_eV_per_atom": 4.39, "band_gap_eV": 0.0, "states_at_fermi_level_per_eV_per_atom": 0.67, "unenhanced_sommerfeld_coefficient_mJ_per_K2_per_mol_of_atoms": 1.58, "density_g_per_cm3": 7.77, "volume_Å3_per_atom": 25.75, "magnetic_order": "none", "formation_energy_with_spin_orbit_eV_per_atom": -0.728, "band_gap_with_spin_orbit_eV": 0.0, "states_at_fermi_level_with_spin_orbit_per_eV_per_atom": 0.65, "dimensions_of_bonding": 3, "is_polar": true, "nearest_neighbours_Å": {"Pt–Ag": 2.93, "La–Pt": 3.03, "Ca–Ag": 3.08}, "neighbours": {"Ca": "4 Ag at 3.08 Å and 3 Pt (1 at 3.11 and 2 at 3.36 Å)", "La": "4 Pt at 3.03 Å and 3 Ag (2 at 3.20 and 1 at 3.31 Å)", "Pt": "2 Ag at 2.93 Å, 4 La at 3.03 Å and 3 Ca (1 at 3.11 and 2 at 3.36 Å)", "Ag": "2 Pt at 2.93 Å, 4 Ca at 3.08 Å and 3 La (2 at 3.20 and 1 at 3.31 Å)"}, "shortest_distances_of_other_pairs_Å": {"Ca–La": 3.89}, "lowest_mixture_of_other_formulas": [{"formula": "CaAg", "space_group": "Cmcm", "share_of_atoms": 0.5, "formation_energy_eV_per_atom": -0.306, "structure_is_from": "the Materials Project"}, {"formula": "LaPt", "space_group": "Cmcm", "share_of_atoms": 0.5, "formation_energy_eV_per_atom": -1.273, "structure_is_from": "the Materials Project"}], "energy_above_that_mixture_meV_per_atom": 40}, "notes_on_the_results": {"notes": ["No lower state came from starting with parallel or opposed spins."]}, "run_times": {"relaxation_and_ground_state": ["The learned potential PET-MAD, first guess at the structure, which DFT may not use (4 atoms): 15 s on 4 vCPUs (AMD EPYC).", "Our DFT code, r²SCAN single point, 9 runs: from 9 s (4 atoms, 324 k-points, light settings) to 31 s (8 atoms, 162 k-points, spin-polarised, light settings) on 4 vCPUs (AMD EPYC), summing to 2.3 min.", "Our DFT code, r²SCAN single point, 2 runs (8 atoms, 192 k-points, spin-polarised, light settings): 10 to 13 s each on 16 vCPUs (AMD EPYC).", "Our DFT code, r²SCAN relaxation (4 atoms, 420 k-points, 4 steps): 17 s on 4 vCPUs (AMD EPYC).", "Our DFT code, r²SCAN relaxation (4 atoms, 2,112 k-points, 5 steps): 23 s on 16 vCPUs (AMD EPYC).", "Our DFT code, r²SCAN single point with band energies (4 atoms, 480 k-points, bands at 351 k-points): 24 s on 4 vCPUs (AMD EPYC).", "Our DFT code, r²SCAN single point with density of states (4 atoms, 1,500 k-points): 32 s on 4 vCPUs (AMD EPYC).", "Our DFT code, r²SCAN+SOC single point with density of states (4 atoms, 1,500 k-points): 33 s on 16 vCPUs (AMD EPYC).", "Together these used 36 vCPU-minutes."]}}